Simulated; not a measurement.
{"title": "HF breaking the Ge–Ge dimer bond of (*Ge)₂(*GeH)GeH, on Ge(100)-(2×1), with one H on each dimer atom", "sort": "cleavage of a dimer bond", "process": "chemical etching, by neutral molecules or atoms in a vacuum, with no ions, light or solvent", "equation": "(*Ge)₂(*GeH)GeH + HF(g) → (*Ge)₂GeHF + *GeH₂", "notation": "A star marks an atom that is bound to the rest of the solid, a dot a dangling bond, and (g) one molecule or atom in the gas.", "surface": "Ge(100)-(2×1), with one H on each dimer atom.", "molecules": ["HF, hydrogen fluoride"], "series": [{"series": "A molecule breaks one of a surface atom's bonds (the proton's relay: none; the surface: Ge(100)-(2×1), with one H on each dimer atom; the site: 1; the bond: to *GeH (a dimer bond); the atom's end groups: H; the atom's bonds to the solid: 3)", "what_changes": "the etchant", "here": "HF"}, {"series": "A molecule breaks one of a surface atom's bonds (the etchant: HF; the surface: Ge(100)-(2×1), with one H on each dimer atom; the site: 1; the bond: to *GeH (a dimer bond); the atom's end groups: H; the atom's bonds to the solid: 3)", "what_changes": "the proton's relay", "here": "none"}, {"series": "A molecule breaks one of a surface atom's bonds (the etchant: HF; the proton's relay: none; the surface: Ge(100)-(2×1), with one H on each dimer atom; the site: 1; the atom's end groups: H; the atom's bonds to the solid: 3; the kind of bond: one to the solid)", "what_changes": "the bond", "here": "to *GeH (a dimer bond)"}, {"series": "A molecule breaks one of a surface atom's bonds (the etchant: HF; the proton's relay: none; the surface: Ge(100)-(2×1), with one H on each dimer atom; the site: 1; the bond: to *GeH (a dimer bond); the atom's bonds to the solid: 3)", "what_changes": "the atom's end groups", "here": "H"}, {"series": "A molecule breaks one of a surface atom's bonds (the etchant: HF; the proton's relay: none; the atom's end groups: H; the atom's bonds to the solid: 3; the kind of bond: one to the solid)", "what_changes": "the surface and its site, and where an atom has unlike bonds the one that breaks", "here": "Ge(100)-(2×1), with one H on each dimer atom; site 1; (*Ge)₂(*GeH)GeH; bond to *GeH (a dimer bond)"}], "method": {"slab": "The slab was cut from the bulk crystal, with 7 atomic layers and an H-capped back. The lowest 2 layers and their H are held. For this record DFT relaxed all but the 32 held atoms of the slab's 80 (Ge₅₆H₂₄), in a periodic cell of 11.31 by 11.31 Å at 90° (1.28 nm²) that is 25 Å high. The cell's sides and the held atoms' places were set beforehand, with our DFT code, another plane-wave PAW code.", "dft": "Plane-wave PAW DFT in VASP 6.6.1, with a cutoff of 500 eV, a 2×2 mesh of k-points shifted from Γ by 0.5 and 0.5 of a step, Gaussian smearing of 0.01 eV and a dipole correction. Each gas is one molecule in a box, at the same cutoff. The PAW datasets are VASP's F_GW_new, Ge_GW, Ge_d and H_GW, whose projectors are applied in real space on slabs. Of an element's two, the one with the d shell as valence is for its atoms in the bonds that the search named, those that leave, those bound to N, O or F before the step, and a gas's. Structures were converged on r²SCAN+rVV10's own forces, to 0.03 eV/Å unless a doubt says otherwise, by our optimiser, in which a learned potential only chooses the next point. A few later relaxations took BFGS steps instead. Each energy is then a single point from a fresh start, with its total moment held at a whole number. Where a closed shell on a slab had orbitals that polarise easily, or a narrow gap, a start with opposed moments was tried too, and a triplet if that won, if the gap was narrow or, in r²SCAN+rVV10, if one atom had filled and empty levels close together. A molecule with a small gap was tried at other total moments. Other methods began from r²SCAN+rVV10's moments, and on a slab kept an open shell's total. The lowest state is given, and that search can miss a lower one. The values in HSE06-D3(BJ), rev-vdW-DF2 and RPBE are such single points on r²SCAN+rVV10's structures, and not those methods' own minima or saddles. RPBE has no dispersion term, so can put a state that dispersion binds, as it does a large adsorbed molecule, far too high. Short launches in RPBE start each run, seed its spins, and print the charges of r²SCAN+rVV10's orbitals, which they then hold still. Their energies and forces, of which VASP can warn, aren't used. HSE06's exact exchange is on VASP's coarser grid (PRECFOCK = Fast), which by an estimate puts about 1% of such cases off by 0.02 to 0.05 eV, or over 10% of a small value.", "search": "Paths were searched with the potential PET-MAD (PET-MAD-S 1.6, learned from r²SCAN without spin), with D3(BJ) added. From 1 choice of reacting atoms it relaxed 105 poses with the bonds half made, tried to climb from 11 of them to saddles, and drove the bonds from 10 other starts, and found 20 paths, repeats included. 2 of the lowest paths were then tried in DFT. The record gives one that runs downhill from the gas if there is one, and otherwise the lowest, preferring those without side reactions. Each saddle has a negative curvature in DFT, and was followed down on both sides. A lower path, or another reaction altogether, may exist. Any barrier between the gas and the path's start wasn't searched for in DFT. Beside those counts, a second search from 31 new starts, with another learned potential, offered DFT one further path. The path that is given came from it. The lowest product was also sought by a second search, from new starts. DFT also relaxed an adsorbed form that an earlier search had met on this surface, for this step or another. That gave the adsorbed complex.", "clusters": "A value “on a cluster” is the slab's in HSE06-D3(BJ), plus the named method's less HSE06-D3(BJ)'s on H15FGe9, which is cut from each structure around the reacting atoms, with H on its 12 cut bonds. A gas is its own cluster. Those runs are PySCF's, all-electron and scalar-relativistic (X2C), with density fitting and no counterpoise correction. The functionals are in x2c-TZVPPall with added diffuse functions, and the VV10 and rVV10 terms are evaluated on densities that were converged without them. Whatever the cluster leaves out, such as most of a molecule's binding by dispersion, stays the hybrid's. As a test of the cut, the change from r²SCAN+rVV10 to HSE06-D3(BJ) in the barrier differs by 0.02 eV between cluster and slab, or 1% of that value. In six steps of deposition, ωB97M-V's values on a cluster lay a mean 0.07 eV (6%) from its values on the whole slab in our DFT code, mostly binding more, and 0.19 eV (25%) for one adsorption.", "zero_point_terms": "They are harmonic, from the vibrations of 10 atoms at and around the reacting bonds, with all the others held. DFT's are from central differences of 0.03 Å, which soften the turning of an X–H, so that a free H₂'s or HF's reads up to about 200i cm⁻¹. "}, "known_errors": ["Where 17 saddles from the same search were set against experiments, mostly for small molecules on silicon and metals, r²SCAN+rVV10's energy from the gas was off by 0.38 eV on average (70% of their mean size), and too low in 16. Against seven measured activation energies of eliminations from silanes, halodisilanes and germanes in the gas, r²SCAN+rVV10 with zero-point terms was off by 0.18 eV on average (8%), and missed our mark on the changes between like reactions (0.28 eV off, or about 100% of their mean size). On those molecules ωB97M-V (7%) and CCSD(T) (5%) met our marks. The highest step of one atom's removal didn't predict the measured activation energies of eight whole etches of Si and SiO₂, and missed our mark. Three of those, all by halogens or their atoms, had a stage for which no path to a stable product was found, and the other five were off by 0.8 eV on average (about 80%). These checks, and any counts of repeated searches, are from calculations in our DFT code, another code. The quickest 26 of 28 steps that were searched afresh in both codes had the same sort of outcome, though in one a search found only a part of the path. Their r²SCAN+rVV10 barriers and other energies differed by a mean 0.018 eV (under 2%), and by at most 0.05 eV but for two reaction energies (0.13 and 0.28 eV), whose searches probably found different products. The other 2 weren't compared.", "In a random 44 steps with a whole barrier, a harder search from another seed moved that by a mean 0.04 eV (3%), and lowered no highest saddle by over 0.05 eV, but in two it found only a barrier 0.3 or 0.5 eV (5 or 48%) higher. Of eight with a partial or stray path, it lowered one by 1.05 eV (75% of those barriers' mean). Of 11 with no barrier, it gave a saddle in one. ", "Energies are electronic ones, extrapolated to no smearing, with no zero-point, thermal or entropy terms and no spin–orbit coupling. They hold for this slab and coverage, and the slab's size wasn't varied for this case."], "reacting_bonds": {"mechanism_searched": "The reacting Ge atom gains F, and the Ge atom from which it parts gains H.", "site_and_mechanism": "directly", "bonds_to_form": ["Ge49–F81", "Ge52–H82"], "bonds_to_break": ["F81–H82", "Ge49–Ge52"]}, "outcome": "One saddle was found on the path.", "values": [{"quantity": "barrier", "definition": "The energy of the saddle less that of the adsorbed complex. The path itself starts 0.05 eV above the latter, and no barrier between those two was calculated.", "eV": {"r²SCAN+rVV10": 1.44, "HSE06-D3(BJ)": 1.5, "rev-vdW-DF2": 1.28, "RPBE": 1.31, "ωB97M-V on a cluster": 1.59}, "agreement": "The slab's 3 methods with dispersion span 0.22 eV, or 15% of r²SCAN+rVV10's value.", "zero_point_term_to_add_eV": {"r²SCAN+rVV10": -0.05}}, {"quantity": "saddle's energy from the gas", "definition": "The energy of the saddle less that of the reactants apart. It's negative where the saddle lies below the gas's level.", "eV": {"r²SCAN+rVV10": 1.2, "HSE06-D3(BJ)": 1.3, "rev-vdW-DF2": 1.07, "RPBE": 1.33, "ωB97M-V on a cluster": 1.38}, "agreement": "The slab's 3 methods with dispersion agree on the sign, and span 0.23 eV, or 19% of r²SCAN+rVV10's value. RPBE, without dispersion, has the same sign as r²SCAN+rVV10.", "zero_point_term_to_add_eV": {"r²SCAN+rVV10": -0.01}}, {"quantity": "reverse barrier", "definition": "The energy of the saddle less that of the path's end.", "eV": {"r²SCAN+rVV10": 1.54, "HSE06-D3(BJ)": 1.53, "rev-vdW-DF2": 1.34, "RPBE": 1.31, "ωB97M-V on a cluster": 1.74}, "agreement": "The slab's 3 methods with dispersion span 0.20 eV, or 13% of r²SCAN+rVV10's value.", "zero_point_term_to_add_eV": {"r²SCAN+rVV10": -0.02}}, {"quantity": "adsorption energy", "definition": "The energy of the adsorbed complex less that of the reactants apart. It's negative where the gas binds, before it reacts. Only places near the reacting sites were searched.", "eV": {"r²SCAN+rVV10": -0.24, "HSE06-D3(BJ)": -0.2, "rev-vdW-DF2": -0.21, "RPBE": 0.02, "ωB97M-V on a cluster": -0.21}, "agreement": "The slab's 3 methods with dispersion agree on the sign, and span 0.04 eV, or 17% of r²SCAN+rVV10's value.", "zero_point_term_to_add_eV": {"r²SCAN+rVV10": 0.04}}, {"quantity": "reaction energy", "definition": "The energy of the path's end less that of the reactants apart. It's negative where the step releases energy. The product is the minimum in which this path ends, and may not be the lowest.", "eV": {"r²SCAN+rVV10": -0.34, "HSE06-D3(BJ)": -0.22, "rev-vdW-DF2": -0.27, "RPBE": 0.02, "ωB97M-V on a cluster": -0.35}, "agreement": "The slab's 3 methods with dispersion agree on the sign, and span 0.12 eV, or 35% of r²SCAN+rVV10's value.", "zero_point_term_to_add_eV": {"r²SCAN+rVV10": 0.01}}, {"quantity": "reaction energy to the lowest product found", "definition": "The same equation's energy, to the lowest product found, which was built from another form of it by exchanging the places of unlike groups on one or two atoms, and relaxed by DFT. No path to that product was calculated. This case's series take this value. Its route or site: directly. In it Ge49 is bonded to H73, F81, Ge42 and Ge41; Ge52 is bonded to H76, H82, Ge45 and Ge44; F81 is bonded to Ge49; H82 is bonded to Ge52.", "eV": {"r²SCAN+rVV10": -0.45, "HSE06-D3(BJ)": -0.3, "rev-vdW-DF2": -0.35, "RPBE": 0.0}, "agreement": "The slab's 3 methods with dispersion agree on the sign, and span 0.15 eV, or 33% of r²SCAN+rVV10's value."}], "rate_constants": {"about": "log₁₀ of rates in s⁻¹ over one saddle at one site, by harmonic transition-state theory. Each takes its method's energies, and r²SCAN+rVV10's quantum vibrations of the atoms that the zero-point terms cover, with those under 50 cm⁻¹ raised to that. The spread is that of the methods with dispersion. It isn't the whole error, since tunnelling, other paths, anharmonic motion and the other atoms' entropy are left out. None is given where a barrier is too low for the theory, or from a molecule that the method binds by under 3kT. They haven't been checked against measurements, and aren't rates of growth or etching.", "tables": [{"of": "From the gas over the saddle. It's for a free site and an ideal gas at 1 Torr, and holds while adsorbed molecules mostly desorb again. None is given where they would mostly fill the site.", "rates": [{"celsius": 25, "log10_per_second": {"r²SCAN+rVV10": -16.7, "HSE06-D3(BJ)": -18.3, "rev-vdW-DF2": -14.4, "RPBE": -18.7, "ωB97M-V on a cluster": -19.7}, "spread_in_decades": 5.3}, {"celsius": 250, "log10_per_second": {"r²SCAN+rVV10": -8.0, "HSE06-D3(BJ)": -9.0, "rev-vdW-DF2": -6.7, "RPBE": -9.2, "ωB97M-V on a cluster": -9.7}, "spread_in_decades": 3.0}, {"celsius": 600, "log10_per_second": {"r²SCAN+rVV10": -3.3, "HSE06-D3(BJ)": -3.9, "rev-vdW-DF2": -2.5, "RPBE": -4.0, "ωB97M-V on a cluster": -4.3}, "spread_in_decades": 1.8}]}, {"of": "From the adsorbed complex over the saddle. The molecule can desorb instead, so this doesn't rank gases by how readily they react.", "rates": [{"celsius": 25, "log10_per_second": {"r²SCAN+rVV10": -11.3, "HSE06-D3(BJ)": -12.3, "rev-vdW-DF2": -8.5, "RPBE": null, "ωB97M-V on a cluster": -13.8}, "spread_in_decades": 5.3}, {"celsius": 250, "log10_per_second": {"r²SCAN+rVV10": -1.2, "HSE06-D3(BJ)": -1.8, "rev-vdW-DF2": 0.4, "RPBE": null, "ωB97M-V on a cluster": -2.6}, "spread_in_decades": 3.0}]}, {"of": "Backwards from the path's end over the saddle.", "rates": [{"celsius": 25, "log10_per_second": {"r²SCAN+rVV10": -13.1, "HSE06-D3(BJ)": -12.9, "rev-vdW-DF2": -9.7, "RPBE": -9.2, "ωB97M-V on a cluster": -16.4}, "spread_in_decades": 6.7}, {"celsius": 250, "log10_per_second": {"r²SCAN+rVV10": -1.9, "HSE06-D3(BJ)": -1.7, "rev-vdW-DF2": 0.1, "RPBE": 0.4, "ωB97M-V on a cluster": -3.8}, "spread_in_decades": 3.9}, {"celsius": 600, "log10_per_second": {"r²SCAN+rVV10": 4.1, "HSE06-D3(BJ)": 4.2, "rev-vdW-DF2": 5.3, "RPBE": 5.4, "ωB97M-V on a cluster": 3.0}, "spread_in_decades": 2.3}]}]}, "states": {"about": "All of these are r²SCAN+rVV10's, unless a key names another method. An atom's number is its place in the cell, and a bonded neighbour is any atom within about 1.3 times the sum of the covalent radii, which at a saddle can be a mere contact. Energies count from the surface before the step, with any arriving gas far away. An imaginary wavenumber is from DFT's curvature along a direction that the optimiser's model gave, so its size is roughly a lower limit. Stiff vibrations are the harmonic ones above 1300 cm⁻¹, of the atoms around the reacting bonds alone. A slab's gap and edges are those of the whole thin slab at its k-points, surface states and underside included, so they aren't the material's own. Those points omit Γ, so they can overstate even the slab's gap, and serve only to compare states. Where a molecule has no bound empty level, its LUMO is a state of its box. The dipole is the whole cell's, and is positive where its positive end is on top. Bader's charges are left out where their basins were doubtful, and on a slab with covalent bonds between like atoms, where their signs can mislead. Hirshfeld's are on another scale, and are usually several times smaller. ", "in_order": [{"state": "the surface before the step", "is": "a minimum", "lengths_Å": {"Ge49–Ge52": 2.5}, "stiff_vibrations_per_cm": [2048, 2055], "bonded_neighbours_Å": {"Ge49": "H73 1.54, Ge42 2.45, Ge41 2.45, Ge52 2.50", "Ge52": "H76 1.54, Ge44 2.45, Ge45 2.45, Ge49 2.50"}, "hirshfeld_charges_e": {"Ge49": 0.06, "Ge52": 0.06}, "gap_eV": {"r²SCAN+rVV10": 1.38, "HSE06-D3(BJ)": 1.74}, "band_edges_from_the_vacuum_eV": {"r²SCAN+rVV10": {"highest_filled": -4.92, "lowest_empty": -3.54}, "HSE06-D3(BJ)": {"highest_filled": -5.11, "lowest_empty": -3.37}}, "dipole_e_Å": -0.02}, {"state": "the arriving gas", "is": "a molecule of HF", "lengths_Å": {"F81–H82": 0.92}, "stiff_vibrations_per_cm": [4055], "bonded_neighbours_Å": {"F81": "H82 0.92", "H82": "F81 0.92"}, "hirshfeld_charges_e": {"F81": -0.22, "H82": 0.22}, "homo_lumo_gap_eV": {"r²SCAN+rVV10": 9.72, "HSE06-D3(BJ)": 10.73}}, {"state": "the adsorbed complex", "is": "a minimum off the path, the lowest that was found with the gas whole, which may lie at another site", "energy_eV": -0.24, "lengths_Å": {"F81–H82": 0.93, "H82–H80": 1.83, "H82–Ge56": 2.74}, "stiff_vibrations_per_cm": [2050, 2062, 3796], "bonded_neighbours_Å": {"Ge56": "H80 1.57, Ge48 2.45, Ge41 2.45, Ge51 2.50", "H80": "Ge56 1.57", "F81": "H82 0.93", "H82": "F81 0.93"}, "hirshfeld_charges_e": {"Ge56": 0.06, "H80": -0.07, "F81": -0.18, "H82": 0.15}, "gap_eV": {"r²SCAN+rVV10": 1.38, "HSE06-D3(BJ)": 1.74}, "dipole_e_Å": -0.05}, {"state": "the path's start", "is": "a minimum", "energy_eV": -0.19, "lengths_Å": {"Ge49–F81": 3.55, "Ge52–H82": 2.71, "F81–H82": 0.93, "Ge49–Ge52": 2.5}}, {"state": "the saddle", "is": "a saddle", "energy_eV": 1.2, "lengths_Å": {"Ge49–F81": 2.31, "Ge52–H82": 2.1, "F81–H82": 0.99, "Ge49–Ge52": 3.32}, "angles_deg": {"H82–F81–Ge49": 84, "Ge52–Ge49–F81": 63, "F81–H82–Ge52": 167, "Ge49–Ge52–H82": 46}, "imaginary_wavenumber_per_cm": 203, "stiff_vibrations_per_cm": [1964, 2025, 2605], "bonded_neighbours_Å": {"Ge49": "H73 1.55, F81 2.31, Ge41 2.43, Ge42 2.43", "Ge52": "H76 1.56, Ge45 2.44, Ge44 2.44", "F81": "H82 0.99, Ge49 2.31", "H82": "F81 0.99"}, "hirshfeld_charges_e": {"Ge49": 0.18, "Ge52": -0.01, "F81": -0.15, "H82": 0.09}, "gap_eV": {"r²SCAN+rVV10": 1.18, "HSE06-D3(BJ)": 1.57}, "dipole_e_Å": -0.17}, {"state": "the path's end", "is": "a minimum", "energy_eV": -0.34, "lengths_Å": {"Ge49–F81": 1.77, "Ge52–H82": 1.53, "F81–H82": 2.33, "Ge49–Ge52": 4.34}, "stiff_vibrations_per_cm": [2034, 2064, 2139], "bonded_neighbours_Å": {"Ge49": "H73 1.55, F81 1.77, Ge42 2.44, Ge41 2.44", "Ge52": "H82 1.53, H76 1.54, Ge44 2.44, Ge45 2.44", "F81": "Ge49 1.77", "H82": "Ge52 1.53"}, "hirshfeld_charges_e": {"Ge49": 0.23, "Ge52": 0.11, "F81": -0.24, "H82": -0.05}, "gap_eV": {"r²SCAN+rVV10": 1.49, "HSE06-D3(BJ)": 1.85}, "dipole_e_Å": -0.2}]}, "structures": {"about": "Positions in Å of the reacting groups and the atoms that hold them, with the vacuum along +z. The minima and saddles are r²SCAN+rVV10's. The slab is periodic in its plane, so two bonded atoms may be printed a cell apart.", "the path's start": "Ge41 4.32 4.16 14.04; Ge42 7.16 6.99 14.02; Ge44 6.98 1.48 14.02; Ge45 9.84 4.33 14.01; Ge49 6.19 5.14 15.28; Ge52 7.95 3.37 15.24; H73 5.84 5.51 16.74; H76 8.33 2.99 16.71; F81 5.88 2.73 17.88; H82 6.77 2.83 17.62", "the saddle": "Ge41 4.27 4.12 13.98; Ge42 7.20 7.04 13.99; Ge44 7.04 1.52 14.06; Ge45 9.80 4.28 14.06; Ge49 5.71 5.60 15.27; Ge52 8.06 3.26 15.44; H73 4.85 6.47 16.22; H76 8.85 2.47 16.53; F81 6.34 4.91 17.38; H82 6.95 4.32 16.88", "the path's end": "Ge41 4.27 4.17 14.02; Ge42 7.15 7.05 14.01; Ge44 7.03 1.46 14.03; Ge45 9.86 4.28 14.03; Ge49 5.48 5.84 15.31; Ge52 8.54 2.77 15.42; H73 4.46 6.86 15.87; H76 9.53 1.78 16.07; F81 6.17 5.15 16.78; H82 7.81 3.51 16.54"}, "run_times": ["search for the step's paths with the learned potential PET-MAD and D3(BJ) (82 atoms): 591 s on 16 vCPUs (AMD EPYC).", "starts for a second search with the learned potential PET-MAD and D3(BJ) (82 atoms): 238 s on 8 vCPUs (AMD EPYC).", "searches for saddles and their ends with a learned potential, and not DFT (82 atoms): 24 s on one shared H100.", "single points on a second search's paths with the learned potential PET-MAD and D3(BJ) (82 atoms): 29 s on 4 vCPUs (AMD EPYC).", "search for the lowest product with the learned potential PET-MAD and D3(BJ) (82 atoms): 157 s on 16 vCPUs (AMD EPYC).", "first guesses at the step's saddles with the learned potential PET-MAD and D3(BJ) (82 atoms): 244 s on 16 vCPUs (AMD EPYC).", "relaxations with a learned potential, and not DFT (82 atoms): 39 s on one shared H100.", "checks of the proposed structures with the learned potential PET-MAD and D3(BJ) (82 atoms): 25 s on 8 vCPUs (AMD EPYC).", "single points of a molecule or a capped cluster in HSE06-D3(BJ), ωB97M-V, r²SCAN+rVV10, in a triple-zeta basis, in PySCF, 4 runs (23 to 25 atoms): 306 to 400 s each on 16 vCPUs (AMD EPYC, Intel Xeon).", "single points of a molecule or a capped cluster in HSE06-D3(BJ), ωB97M-V, r²SCAN+rVV10, in a triple-zeta basis, in PySCF (2 atoms): 10 s on 8 vCPUs (AMD EPYC)."]}